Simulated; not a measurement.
{"formula": "AgZnPS4", "space_group": "Pna2_1", "property": "point defect", "of": {"defect": "Zn on Ag's site"}, "method": {"name": "r²SCAN supercell at one k-point, searched from several starting structures in PBEsol, corrected for its size, and set against HSE06's band edges", "program": "VASP 6.6.1, with our DFT code for the band edges and the permittivity, and pydefect 0.10.1 for the correction"}, "notes": ["Charges from +1 to −3 were calculated, in a supercell of 56 atoms whose images lie 9.8 Å apart. There, at one mean-value k-point, away from Γ, VASP relaxed 19 defect structures with PBEsol, and then, with r²SCAN, the best at each charge that the defect held. A relaxation stops, often at its first step in the second functional, once it is predicted to gain under 4 meV more in the first or 8 meV in the second, and that gain is counted. One that runs out of steps may have up to 50 meV left. The size correction (after Kumagai and Oba) uses a static permittivity of 8.4 to 8.7 by axis.", "The remaining notes are on the crystal's structure and ground state.", "r²SCAN puts Cu's and Ag's filled d levels too high, so such a compound's gap is typically 0.6 to 1.1 eV too narrow, and can close."], "caution": "Some of these results are doubtful; see the notes after them.", "values": {"host_band_gap_eV": 3.4, "stable_charges": [1, -1, -3], "further_charges_may_be_stable": true, "transition_levels": [{"charges": "+1/-1", "above_valence_band_eV": 2.43, "below_conduction_band_eV": 0.96}, {"charges": "-1/-3", "above_valence_band_eV": 3.19, "below_conduction_band_eV": 0.2}], "formation_energy_with_fermi_level_at_valence_band_top_eV": {"+1": -0.62, "0": 1.89, "-1": 4.24, "-2": 7.5, "-3": 10.62}, "formation_energy_with_fermi_level_in_mid_gap_eV": 1.08, "growth_for_these_energies": {"favours_the_defect": "most", "chemical_potentials_from_elements_at_0_K_eV": {"Zn": -1.65, "Ag": -0.32}, "in_equilibrium_with": ["solid ZnS from the Materials Project", "solid Zn₄(P₂S₆)₃ from the Materials Project", "solid Ag₂ZnP₂S₆ from the Materials Project"]}, "opposite_growth": {"chemical_potentials_from_elements_at_0_K_eV": {"Zn": -2.06, "Ag": -0.44}, "in_equilibrium_with": ["elemental S", "solid Ag₄P₂S₇ from the Materials Project"], "adds_to_formation_energy_eV": 0.29}, "capture_of_a_carrier": {"charge_before": -1, "captures": "hole", "zero_phonon_line_eV": 2.36, "relaxation_energy_eV": 0.72, "mean_phonon_energy_meV": 26, "huang_rhys_factor": null, "classical_barrier_to_nonradiative_capture_eV": 0.92, "emission_peak_if_radiative_eV": 1.63, "emission_width_at_300_K_eV": 0.47}}, "structure": {"cell": {"a": 12.589, "b": 7.609, "c": 6.117}, "sites": [["Ag", "4a", 0.0731, 0.2195, 0], ["Zn", "4a", 0.1589, 0.4846, 0.4966], ["P", "4a", 0.0952, 0.7314, 0.9945], ["S", "4a", 0.0624, 0.2326, 0.4133], ["S", "4a", 0.113, 0.7482, 0.3295], ["S", "4a", 0.168, 0.9465, 0.8549], ["S", "4a", 0.1696, 0.5099, 0.881]], "relaxed_in": "r²SCAN", "starting_structure": "a measured one from the Crystallography Open Database"}, "ground_state": {"method": "r²SCAN", "program": "our DFT code", "energy_above_hull_meV_per_atom": 0, "magnetic_order": "none"}, "notes_on_the_results": {"notes": ["Aligned by the mean electrostatic potential, HSE06's valence-band top lies 0.48 eV below r²SCAN's, and its conduction-band bottom 0.27 eV above r²SCAN's, whose gap is 2.64 eV with the supercell's settings. Unless it is said below, a deep level stays put while those edges move, so its depth changes by that edge's shift.", "The level (+1/−1) takes more than one electron at once, but there the charge 0 lies 0.07 eV higher, so near that a negative U isn't shown. The level (−1/−3) takes more than one electron at once, but there the charge −2 lies 0.06 eV higher, so near that a negative U isn't shown.", "At a charge of +1, it has 4 S at 2.37 to 2.45 Å, where Ag had 4 S at 2.53 to 2.62 Å. At a charge of −1, it has 4 S at 2.16 to 2.64 Å, where Ag had 4 S at 2.53 to 2.62 Å, and one S atom has moved 0.9 Å off its site. At a charge of −3, it has 4 S at 2.19 to 2.62 Å, where Ag had 4 S at 2.53 to 2.62 Å, and lies 0.6 Å off the site, and 2 S atoms have moved 0.8 to 0.9 Å off their sites.", "At a charge of −1 the defect can capture a hole from the valence-band top, which frees 2.36 eV. The atoms then move, by 11.0 amu^½ Å in mass-weighted distance, and give 0.72 eV to phonons, so the emission peaks at 1.63 eV. Of that relaxation, 0.08 eV is the correction for the cell's size, mostly for the ions' polarisation beyond it. The motion and its forces are only those within the cell. By the forces that set off that motion, the phonons' mean energy is 26 meV, and so the Huang–Rhys factor is 28. That makes the band 0.32 eV wide at half its height in the cold, and 0.47 eV at 300 K. The two states' parabolas cross 0.92 eV up, which is the classical barrier to capture without light. Any error in HSE06's gap passes into these energies. This capture is at the level (0/−1), 2.36 eV above the valence-band top and 1.04 eV below the conduction-band bottom. That isn't among the levels above, since the state at a charge of 0 misses being stable by 0.07 eV where it comes nearest. In that state, with one unpaired electron and 67% of the atoms' spin on one S and one P, it has 4 S at 2.26 to 2.44 Å, where Ag had 4 S at 2.53 to 2.62 Å. Stiff modes rule the phonons' mean energy, and far softer ones the atoms' motion, so that Huang–Rhys factor can't be trusted. In our tests in GaN, this method's emission peaks were 0.15 to 0.9 eV too low.", "That near the conduction-band bottom, and at so high a charge, (−1/−3) may not lie in the gap at all, given the error of the correction for the cell's size.", "With the Fermi level less than 0.62 eV above the valence-band top its energy is below zero, so it would form until it had pushed the Fermi level back.", "The size correction reaches 1.9 eV, so the energy at a charge of −3 is less sure. The level (−1/−3) lies inside r²SCAN's own conduction band, and would leave the gap if it moved with that edge to HSE06's. By this method, the last electron at a charge of −3 is bound hardly more deeply, if at all, than one that traps itself in the perfect crystal, which gains 0.32 eV with its self-interaction avoided. So it may belong or pass to the host, and that charge may not be stable. Only the nearest neighbours are listed, so longer bonds may be left out. HSE06 often makes so wide a gap too narrow, by a few tenths of an eV or, in the widest, by over 2 eV, so levels may lie further from one edge or both than is given, and one just inside the true gap may be missed. The edges' error also passes into the formation energies of charged states, and of those with a shallow or localised carrier."], "on_the_method": {"known_error": "This sort of defect wasn't checked systematically, but donors' levels deeper than 0.1 eV were 0.4 eV from measured ones on average, and anion vacancies' 0.6 eV; formation energies were 0.5 eV off for Schottky and Frenkel pairs, nearly all in halides, and a like calculation of neutral oxygen vacancies was 0.8 eV off."}}, "run_times": {"this_property": ["Our DFT code, r²SCAN single point (28 atoms, 18 k-points): 26 s on 4 vCPUs (AMD EPYC).", "Our DFT code, HSE06 single point with band energies (28 atoms, 18 k-points, bands at 5 k-points): 3.5 min on 32 vCPUs (AMD EPYC).", "Our DFT code, r²SCAN single point with band energies (28 atoms, 32 k-points, bands at 4 k-points): 37 s on 4 vCPUs (AMD EPYC).", "Our DFT code, r²SCAN DFPT Γ-point phonons, permittivity and Born charges with their ground state (28 atoms, 36 k-points, further k-points of its own for the field's response): 5.1 min on 16 vCPUs (AMD EPYC).", "pydefect, finite-size charge corrections, 21 runs: 2 to 3 s each on 4 vCPUs (Intel Xeon), summing to 44 s.", "Its runs, timed or not, include those on the perfect crystal, and any on an element, but not those behind its hull of competing phases."]}}